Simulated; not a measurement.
{"formula": "Zn5Se4S", "space_group": "R3m", "property": "point defect", "of": {"defect": "interstitial Se"}, "method": {"name": "HSE06 supercell at one k-point, with the atoms held where r²SCAN left them after a search in PBEsol, and corrected for its size", "program": "VASP 6.6.1, with our DFT code for the band gap and the permittivities, and pydefect 0.10.1 for the correction", "known_error": "This sort of defect wasn't checked systematically, but donors' levels deeper than 0.1 eV were 0.3 eV from measured ones on average, and anion vacancies' 0.5 eV."}, "notes": ["Charges from +2 to −2 were calculated, in a supercell of 70 atoms whose images lie 10.5 Å apart. There, at one mean-value k-point, away from Γ, VASP relaxed 22 defect structures with PBEsol, and then, with r²SCAN, the best at each charge that the defect held. A relaxation stops, often at its first step in the second functional, once it is predicted to gain under 4 meV more in the first or 8 meV in the second, and that gain is counted. One that runs out of steps may have up to 50 meV left. The size correction (after Kumagai and Oba) uses a static permittivity of 9.3 to 9.4 by axis.", "Each charge's spin was chosen in PBEsol, at a k-point that splits degenerate levels, so a higher one may be the true one. Only its likeliest places were calculated, so a lower one may have been missed. Only the nearest neighbours are listed, so longer bonds may be left out.", "The remaining notes are on the crystal's structure and ground state.", "The gap in r²SCAN is typically 20 to 30% too narrow, by our tests."], "caution": "Some of these results are doubtful; see the notes after them.", "values": {"host_band_gap_eV": 2.45, "stable_charges": [1, 0], "transition_levels": [{"charges": "+1/0", "above_valence_band_eV": 0.1, "below_conduction_band_eV": 2.36}]}, "structure": {"cell": {"a": 3.967, "c": 48.6}, "sites": [["Zn", "3a", 0, 0, 0], ["Zn", "3a", 0, 0, 0.1978], ["Zn", "3a", 0, 0, 0.3956], ["Zn", "3a", 0, 0, 0.5988], ["Zn", "3a", 0, 0, 0.7968], ["Se", "3a", 0, 0, 0.1474], ["Se", "3a", 0, 0, 0.5484], ["Se", "3a", 0, 0, 0.7464], ["Se", "3a", 0, 0, 0.9495], ["S", "3a", 0, 0, 0.3476]], "relaxed_in": "r²SCAN", "starting_structure": "a calculated one from the Materials Project"}, "ground_state": {"method": "r²SCAN", "program": "our DFT code", "energy_above_hull_meV_per_atom": 8, "magnetic_order": "none"}, "repeats": [{"of": "the study of a defect in HSE06", "report": ["Our DFT code repeated one HSE06 run for each charge that counts, on the structure that was picked from VASP's runs, with its own PAW files. Counting from the valence-band top, it has (+1/0) at 0.07 eV (0.10 eV). VASP's values are in brackets. The gap, the step from the supercell's k-point to the true valence-band top and the permittivity weren't repeated. Our DFT code's orbitals weren't examined, so VASP's runs decide which states count.", "VASP finds no acceptor level, and the states that our DFT code repeated give none."], "run_times": {"this_calculation": ["Our DFT code, HSE06 single point, 5 runs (1 k-point): from 95 s (71 atoms) to 5.6 min (71 atoms, spin-polarised, charged cell) on 16 vCPUs (AMD EPYC), summing to 16 min.", "pydefect, finite-size charge corrections, 3 runs: 2 to 3 s each on 4 vCPUs (AMD EPYC), summing to 8 s.", "Our DFT code, r²SCAN single point with band energies (10 atoms, 100 k-points, bands at 26 k-points): 17 s on 4 vCPUs (AMD EPYC).", "Together these used 4.2 vCPU-hours."]}}], "notes_on_the_results": {"notes": ["VASP then ran HSE06 on four of the defect's structures and on the perfect cell, with the atoms held. Those are the states that were stable in r²SCAN or might become so, and the hybrid hasn't tested any other charge. The valence-band top is the perfect cell's highest level, moved by r²SCAN's step from its k-point to the true top, and the gap of 2.5 eV is HSE06's by our DFT code.", "As the Fermi level rises through the gap, the defect's charge goes from +1 to 0. (+1/0) lies 0.10 eV above the valence-band top and 2.36 eV below the conduction-band bottom. No negative state was found to be stable in the gap.", "Counting from the valence-band top, the study from r²SCAN's energies, in the same gap, has (+1/0) at 0.07 eV.", "At a charge of 0, it has 1 S at 2.18 Å and 2 Zn at 2.39 to 2.43 Å, and one S atom has moved 1.2 Å away from it. At a charge of +1, with one unpaired electron and 67% of the atoms' spin on two Se, it has 1 Se at 2.30 Å and 2 Zn at 2.38 to 2.75 Å, and one Se atom has moved 0.9 Å away from it.", "The level (+1/0) lies so near the valence-band top that the charge +1 may not be stable. HSE06 often makes so wide a gap too narrow, by a few tenths of an eV or, in the widest, by over 2 eV, so levels may lie further from one edge or both than is given, and one just inside the true gap may be missed."]}, "run_times": {"this_property": ["Our DFT code, r²SCAN single point (10 atoms, 49 k-points): 9 s on 4 vCPUs (AMD EPYC).", "Our DFT code, HSE06 single point (10 atoms, 49 k-points): 25 s on 16 vCPUs (AMD EPYC).", "Our DFT code, r²SCAN single point with band energies (10 atoms, 100 k-points, bands at 4 k-points): 13 s on 4 vCPUs (AMD EPYC).", "Our DFT code, r²SCAN DFPT Γ-point phonons, permittivity and Born charges with their ground state (10 atoms, 100 k-points, further k-points of its own for the field's response): 76 s on 16 vCPUs (AMD EPYC).", "pydefect, finite-size charge corrections, 21 runs: 2 to 3 s each on 4 vCPUs (AMD EPYC), summing to 51 s.", "Its runs, timed or not, include those on the perfect crystal, and the semilocal search for the defect's structures."]}}